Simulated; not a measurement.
{"material": "amorphous SiO₂/largely crystalline HfO₂ with an oxide layer of 75% Zr and 25% Sc", "family": "dipole layers between amorphous silica and largely crystalline hafnia", "design": {"dopant": "Zr", "codopant": "Sc", "share": 25}, "added_cations_1e14_per_cm2": {"Sc": 1.81, "Zr": 5.44}, "method": "Learned potentials made this structure. NEP89 quenched the two films, and PET-MAD relaxed them, and then, with every mass set to 25 u, melted the middle of the stack at 5000 K, held it at 3200 K for 4.5 ps, cooled it to 1400 K in 9 ps and then to 100 K, and relaxed it. r²SCAN at 500 eV (PAW, Γ point, dipole correction) then relaxed it for up to 12 steps, towards 0.12 eV/Å. Atoms tagged 0 stayed where the potentials put them, and those tagged 2 moved as one body. The undoped stacks' and crystalline oxides' values were calculated beforehand in the DFT code, with the same PAW files. A threshold shift is the vacuum step of a blank, which is the same stack with a layer of HfO₂, less this stack's.", "check_against_measurements": "This method missed its check: for six elements, differences between mean shifts were 0.32 V off, where 0.25 was allowed and predicting no change gives 0.44. That supports a large change's direction, and not its size. The other quantities are unchecked. Measured with Sc alone, in other stacks: −0.05 V for a whole film of its oxide, with fixed charge taken out (Adachi et al., ECS Transactions 11(4), 157, 2007). No measured shift was compared for Zr.", "limits": "There is no silicon channel, gate metal or fixed charge, and the layer was put at the interface by hand. The potentials have no explicit long-range electrostatics. PET-MAD's energies favour large dipoles more than r²SCAN's do, so it probably exaggerates differences between layers. The slab's free faces can set its gap. The melt's height is fixed by an assumed volume for each oxide, which the added thickness mostly repeats.", "note": "This is one small glass. Its step scatters from glass to glass by 0.6 to 1.2 V, depending on the layer, so only the mean of many is a prediction. A state's shares are as the DFT code divides it among the atoms, and another division would give other shares.", "zero_of_the_shifts": "The blank only adds HfO₂ to HfO₂, which should shift nothing, yet its vacuum step lies 0.26 ± 0.05 V from that of the stack with no layer, for an unknown cause. So the zero of these shifts is unsure by about that much, and those from the blank were mostly more negative than the measured ones. This layer's mean shift is negative from the blank and positive from the stack with no layer, so the calculation doesn't show which way it moves a threshold.", "threshold_shift_of_all_cells_V": {"mean": -0.095, "standard_error": 0.066, "cells": 127, "mean_from_the_stack_with_no_layer": 0.167}, "r2SCAN": {"vacuum_step_hafnia_less_silica_eV": -1.693, "slab_gap_eV": 4.147, "highest_filled_state_shares": {"O": 0.94, "Si": 0.0, "Hf": 0.05, "Zr": 0.0, "Sc": 0.0}, "lowest_empty_state_shares": {"O": 0.3, "Si": 0.01, "Hf": 0.09, "Zr": 0.5, "Sc": 0.1}, "threshold_shift_V": -0.203, "largest_force_left_eV_per_angstrom": 0.643, "dopants": {"Sc": {"effective_coordination_number": 5.79, "oxygen_bond_angstrom": 2.147, "share_of_its_oxygens_on_Si": 0.23, "share_of_its_oxygens_on_Hf": 0.69}, "Zr": {"effective_coordination_number": 5.4, "oxygen_bond_angstrom": 2.091, "share_of_its_oxygens_on_Si": 0.56, "share_of_its_oxygens_on_Hf": 0.44}}, "Si_O_Si_bridges": 41, "oxygens_on_one_Si": 15, "O_O_bonds": 0}, "structure_from_the_learned_potentials": {"cell_angstrom": [10.5, 10.5, 29.0], "elements": "O O O O Si Si O Si Si Si Si O O Si O O O O Si O O O Si O O O Si Si O Si Si Si Si O O O O Si O O O Si O Si O O O O Si O O O O O O Si Si O Si O O O O O Si O O O O Si O O Hf O O O O O O O O O O O O O O Hf O Hf O Hf O O Hf O O O O O Hf Hf O Hf O O O O O Hf O Hf Hf Hf O Hf O Hf O Hf O O O O O O Hf Hf Hf O Hf O O O Hf Hf Hf O O O O Hf Hf O Zr Sc O O O O Zr O O O O O Sc Zr O O O O Zr O Zr O Zr", "tags": "11100110101111110100100100100100010101110111101110000011010011101010010111211112112221122211221212112121222222211222121212121112221211212112111211111111111111111111111", "positions_angstrom": [[1.548, 3.277, 10.768], [8.441, 7.919, 18.239], [3.119, 5.072, 12.847], [1.158, 9.436, 7.301], [10.282, 9.322, 8.107], [9.876, 5.347, 14.014], [10.43, 9.696, 16.108], [3.871, 9.848, 6.615], [0.59, 3.566, 16.015], [7.702, 5.45, 6.566], [4.281, 0.08, 9.523], [3.806, 6.797, 10.855], [1.38, 5.887, 10.89], [0.552, 7.968, 13.132], [5.733, 2.205, 11.58], [10.488, 1.795, 13.24], [6.388, 6.367, 6.367], [3.371, 2.31, 12.935], [8.786, 3.986, 8.959], [4.925, 8.612, 6.445], [10.22, 4.541, 9.358], [4.45, 1.598, 8.936], [5.206, 7.167, 7.128], [9.181, 0.228, 11.621], [5.641, 7.363, 8.693], [8.546, 9.056, 5.527], [2.625, 6.262, 11.844], [4.771, 2.083, 7.423], [7.656, 3.997, 5.832], [1.228, 4.611, 9.917], [1.164, 9.407, 5.689], [3.706, 4.853, 8.023], [9.131, 0.048, 5.93], [4.831, 5.008, 9.263], [3.899, 6.18, 7.088], [7.849, 3.458, 10.184], [9.299, 10.493, 7.56], [6.986, 3.286, 11.574], [6.233, 7.15, 11.056], [0.219, 4.654, 12.893], [9.624, 7.906, 7.646], [9.446, 9.306, 10.911], [3.221, 7.628, 18.038], [9.005, 1.264, 12.852], [5.61, 9.674, 9.839], [0.422, 7.996, 5.281], [3.815, 0.411, 11.085], [8.062, 8.823, 10.234], [5.135, 6.461, 9.974], [3.931, 3.467, 7.191], [6.352, 2.299, 7.291], [4.395, 0.877, 6.38], [0.125, 0.099, 5.223], [2.744, 9.601, 5.43], [8.57, 6.007, 20.055], [4.524, 1.346, 12.289], [9.46, 7.758, 6.011], [9.993, 8.152, 11.927], [7.792, 2.586, 6.637], [8.871, 6.288, 5.79], [1.79, 3.635, 14.919], [8.076, 2.562, 12.573], [10.397, 6.912, 14.293], [8.246, 1.367, 5.648], [6.564, 8.814, 10.835], [8.867, 2.793, 7.848], [5.024, 0.547, 13.67], [2.251, 5.004, 8.722], [7.91, 5.144, 8.172], [1.352, 9.744, 15.268], [3.472, 9.816, 8.203], [0.008, 9.444, 9.696], [6.548, 9.426, 14.364], [2.023, 7.469, 12.735], [1.526, 9.506, 23.774], [7.892, 7.873, 14.298], [0.405, 9.436, 19.502], [7.874, 6.217, 16.456], [5.839, 7.788, 17.852], [6.769, 6.007, 23.777], [3.336, 4.238, 18.258], [5.713, 9.475, 19.83], [1.841, 7.755, 21.957], [9.584, 9.51, 23.724], [9.58, 6.015, 23.731], [0.102, 2.071, 16.348], [0.476, 2.363, 19.424], [5.621, 0.758, 23.345], [4.371, 4.265, 21.764], [8.213, 6.011, 22.255], [4.424, 2.82, 15.703], [7.264, 6.057, 18.448], [4.371, 0.758, 21.759], [7.096, 4.26, 21.961], [9.111, 7.84, 16.207], [7.095, 0.759, 21.961], [3.26, 6.036, 20.1], [4.327, 6.018, 23.722], [5.794, 6.126, 19.857], [6.085, 0.813, 18.132], [5.625, 4.259, 23.348], [4.536, 0.697, 19.617], [7.095, 7.76, 21.963], [7.196, 2.556, 18.447], [1.844, 0.758, 21.957], [9.623, 0.759, 21.771], [9.583, 2.509, 23.726], [6.77, 9.51, 23.777], [1.841, 4.262, 21.951], [2.959, 9.507, 22.241], [4.328, 9.51, 23.714], [9.869, 0.564, 19.751], [7.116, 9.562, 18.42], [0.378, 0.757, 23.352], [9.622, 4.262, 21.772], [5.62, 7.759, 23.349], [7.668, 2.443, 16.303], [0.379, 4.258, 23.352], [0.623, 5.82, 19.638], [0.376, 7.756, 23.355], [2.499, 8.69, 15.668], [1.525, 6.004, 23.775], [3.379, 1.063, 17.799], [1.526, 2.511, 23.768], [8.338, 9.675, 20.119], [3.147, 2.389, 20.121], [2.226, 2.586, 18.391], [2.961, 6.009, 22.244], [8.211, 9.509, 22.253], [4.328, 2.51, 23.713], [9.879, 4.192, 19.649], [6.769, 2.509, 23.772], [0.754, 9.407, 13.787], [1.025, 4.158, 17.461], [8.213, 2.509, 22.251], [4.429, 7.826, 19.643], [2.96, 2.511, 22.239], [5.672, 2.578, 19.836], [8.461, 2.517, 20.112], [9.623, 7.756, 21.771], [8.611, 4.25, 18.15], [4.72, 4.404, 19.685], [10.086, 7.614, 19.453], [4.37, 7.758, 21.761], [8.986, 0.864, 16.076], [2.081, 5.967, 18.155], [5.137, 9.747, 15.917], [8.291, 0.47, 14.126], [6.45, 4.737, 12.025], [9.87, 4.488, 15.431], [6.621, 6.378, 13.33], [0.172, 7.175, 17.475], [6.55, 9.302, 12.35], [3.286, 9.562, 20.13], [8.281, 5.289, 13.85], [7.795, 9.529, 16.29], [7.555, 4.393, 15.708], [3.852, 4.47, 14.755], [2.109, 0.669, 15.206], [5.858, 5.007, 14.681], [6.155, 4.347, 17.988], [8.665, 0.745, 18.112], [4.015, 0.927, 15.628], [5.32, 7.668, 14.348], [4.201, 7.823, 16.222], [3.41, 5.923, 15.981], [1.474, 3.047, 12.753]]}, "structure_after_r2SCAN": {"cell_angstrom": [10.5, 10.5, 29.0], "elements": "O O O O Si Si O Si Si Si Si O O Si O O O O Si O O O Si O O O Si Si O Si Si Si Si O O O O Si O O O Si O Si O O O O Si O O O O O O Si Si O Si O O O O O Si O O O O Si O O Hf O O O O O O O O O O O O O O Hf O Hf O Hf O O Hf O O O O O Hf Hf O Hf O O O O O Hf O Hf Hf Hf O Hf O Hf O Hf O O O O O O Hf Hf Hf O Hf O O O Hf Hf Hf O O O O Hf Hf O Zr Sc O O O O Zr O O O O O Sc Zr O O O O Zr O Zr O Zr", "tags": "11100110101111110100100100100100010101110111101110000011010011101010010111211112112221122211221212112121222222211222121212121112221211212112111211111111111111111111111", "positions_angstrom": [[1.441, 3.4, 10.886], [8.405, 8.376, 17.838], [2.996, 5.155, 12.833], [1.158, 9.436, 7.301], [10.282, 9.322, 8.107], [9.772, 5.688, 13.753], [10.433, 10.221, 15.672], [3.871, 9.848, 6.615], [0.411, 4.079, 15.918], [7.702, 5.45, 6.566], [4.261, 0.087, 9.45], [4.028, 6.743, 10.976], [1.44, 6.04, 10.775], [0.61, 8.235, 12.916], [5.539, 2.484, 11.369], [10.121, 2.205, 13.475], [6.388, 6.367, 6.367], [3.22, 2.416, 12.664], [8.786, 3.986, 8.959], [4.925, 8.612, 6.445], [10.192, 4.581, 9.392], [4.45, 1.598, 8.936], [5.206, 7.167, 7.128], [9.26, 0.676, 11.47], [5.641, 7.363, 8.693], [8.546, 9.056, 5.527], [2.666, 6.358, 11.765], [4.771, 2.083, 7.423], [7.656, 3.997, 5.832], [1.213, 4.683, 9.925], [1.164, 9.407, 5.689], [3.706, 4.853, 8.023], [9.131, 0.048, 5.93], [4.849, 4.988, 9.216], [3.899, 6.18, 7.088], [7.754, 3.457, 10.064], [9.299, 10.493, 7.56], [6.753, 3.572, 11.323], [6.381, 7.471, 10.977], [0.197, 4.908, 12.768], [9.624, 7.906, 7.646], [9.49, 9.687, 10.82], [3.164, 8.227, 17.705], [8.794, 1.696, 12.665], [5.662, 9.805, 9.598], [0.422, 7.996, 5.281], [3.799, 0.393, 11.004], [8.137, 9.214, 10.094], [5.358, 6.345, 10.053], [3.931, 3.467, 7.191], [6.352, 2.299, 7.291], [4.395, 0.877, 6.38], [0.125, 0.099, 5.223], [2.744, 9.601, 5.43], [8.558, 6.514, 19.644], [4.41, 1.519, 12.057], [9.46, 7.758, 6.011], [9.968, 8.482, 11.814], [7.792, 2.586, 6.637], [8.871, 6.288, 5.79], [1.709, 4.112, 14.94], [7.813, 2.975, 12.447], [10.36, 7.241, 14.077], [8.246, 1.367, 5.648], [6.63, 9.095, 10.652], [8.867, 2.793, 7.848], [4.967, 0.817, 13.449], [2.251, 5.004, 8.722], [7.91, 5.144, 8.172], [1.344, 10.371, 14.864], [3.472, 9.816, 8.203], [0.104, 9.649, 9.652], [6.52, 9.905, 14.116], [2.057, 7.623, 12.587], [1.544, 10.016, 23.328], [7.861, 8.3, 13.949], [0.426, 10.004, 19.043], [7.845, 6.69, 16.043], [5.804, 8.233, 17.456], [6.787, 6.518, 23.33], [3.275, 4.699, 17.7], [5.73, 9.954, 19.404], [1.859, 8.266, 21.511], [9.602, 10.021, 23.278], [9.598, 6.525, 23.285], [0.117, 2.559, 16.37], [0.515, 2.889, 19.153], [5.639, 1.268, 22.899], [4.389, 4.775, 21.318], [8.231, 6.521, 21.808], [4.364, 3.143, 15.359], [7.261, 6.533, 18.042], [4.389, 1.268, 21.313], [7.114, 4.77, 21.515], [9.101, 8.286, 15.839], [7.113, 1.269, 21.514], [3.247, 6.504, 19.632], [4.345, 6.528, 23.276], [5.774, 6.549, 19.412], [6.08, 1.318, 17.768], [5.643, 4.77, 22.902], [4.528, 1.183, 19.183], [7.113, 8.27, 21.517], [7.206, 3.04, 18.046], [1.862, 1.268, 21.511], [9.641, 1.27, 21.324], [9.601, 3.019, 23.279], [6.788, 10.02, 23.33], [1.859, 4.772, 21.505], [2.977, 10.017, 21.794], [4.346, 10.021, 23.268], [9.885, 1.125, 19.311], [7.136, 10.074, 18.001], [0.396, 1.268, 22.906], [9.64, 4.772, 21.326], [5.638, 8.269, 22.903], [7.696, 2.897, 15.917], [0.397, 4.768, 22.906], [0.596, 6.465, 19.318], [0.394, 8.267, 22.909], [2.717, 9.693, 15.442], [1.543, 6.514, 23.329], [3.3, 1.509, 17.417], [1.544, 3.022, 23.322], [8.397, 10.124, 19.682], [3.183, 2.944, 19.659], [2.166, 3.06, 17.981], [2.979, 6.519, 21.797], [8.229, 10.02, 21.807], [4.346, 3.02, 23.267], [9.923, 4.772, 19.21], [6.787, 3.019, 23.326], [0.93, 9.704, 13.448], [0.802, 4.765, 17.343], [8.231, 3.019, 21.805], [4.452, 8.314, 19.233], [2.978, 3.021, 21.792], [5.688, 3.133, 19.395], [8.484, 2.997, 19.67], [9.641, 8.266, 21.324], [8.55, 4.767, 17.781], [4.651, 4.871, 19.186], [10.036, 8.216, 19.099], [4.388, 8.268, 21.315], [9.03, 1.36, 15.659], [2.017, 6.572, 17.777], [5.223, 10.259, 15.738], [8.051, 0.842, 13.845], [6.224, 5.134, 11.444], [9.699, 4.884, 15.202], [6.586, 6.901, 13.082], [0.178, 7.705, 17.081], [6.534, 9.727, 12.101], [3.308, 10.076, 19.704], [8.194, 5.68, 13.461], [7.841, 9.99, 15.934], [7.382, 4.826, 15.422], [3.79, 4.939, 14.728], [1.91, 1.38, 14.651], [5.74, 5.449, 14.331], [6.13, 4.836, 17.408], [8.639, 1.217, 17.694], [3.883, 1.259, 15.287], [5.297, 8.131, 14.128], [4.229, 8.388, 15.959], [3.251, 6.574, 15.702], [1.405, 3.219, 12.875]]}, "run_times": ["melt and quench of 2 cells with the learned potential PET-MAD, 64 runs (167 atoms): 2,352 to 5,204 s each on 4 vCPUs (AMD EPYC, Intel Xeon).", "r²SCAN relaxation, 128 runs (167 atoms): 99 to 1,208 s each on 16 vCPUs (AMD EPYC, Intel Xeon).", "HSE06 single point, 4 runs (167 atoms): 460 to 646 s each on 16 vCPUs (AMD EPYC)."]}